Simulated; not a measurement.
{"material": "amorphous Tm₀.₇Al₀.₃O₀.₉₁N₀.₃₉ on SiGe₃", "family": "amorphous insulators on silicon, germanium and other cubic channels", "design": {"channel": "SiGe3", "host": "Tm", "guest": "Al", "share": 0.3, "nitrogen": 0.3}, "what": "one periodic stack of amorphous Tm₀.₇Al₀.₃O₀.₉₁N₀.₃₉ and SiGe₃(001), with two interfaces", "formula": "Al17Tm39Ge64N26O61Si24", "method": "A stack is periodic, with two abrupt interfaces on SiGe₃(001), and has no native oxide, interlayer, hydrogen or fixed charge. The insulator has just enough extra anions to take the electrons of the faces' cut bonds. The channel is an unstrained, ordered cell of eight atoms, and not a random alloy. The insulator was melted and quenched between the faces by the learned potential PET-MAD, with every mass set to 25 u, under restraints that keep the channel whole, its back bonds free of anions, the anions apart and the film unpolarised. Then r²SCAN relaxed it for up to about eight steps at one k-point, with the channel's inner planes held, and lined up the two sides by the potentials at their atoms. The insulator's edges are medians over 6 cells of the glass alone, which PET-MAD quenched and r²SCAN relaxed. They are from PBE0 with 1/ε∞ of exact exchange, in one snapshot of PET-MAD's zero-point and 300 K vibrations. The channel's edges are HSE06's at r²SCAN's lattice, with the valence edge raised as spin–orbit coupling raises r²SCAN's. The code is our DFT code, but for the channel's lattice and spin–orbit shift and the glass's ε∞, which are VASP's.", "check_against_measurements": {"summary": "This method failed its check, against internal photoemission from one group on 12 channels and photoemission from seven groups on silicon. Between channels, a change in the insulator's conduction edge over the channel's valence edge was 0.68 eV off (root mean square), where 0.5 was allowed and predicting no change gives 0.70. A change of insulator was 0.69 eV off for electrons, against 0.64, and 0.87 for holes, against 0.92. Without silica, both were about twice as far off as predicting no change. Against internal photoemission, the conduction edges of insulators other than silica lay 0.5 eV too low on silicon, on average, and 0.5 eV too high on germanium. Barriers for holes were 0.7 eV too high on average, and Al₂O₃'s and HfO₂'s on silicon 0.9 to 2.3 eV too high. Nine of the alloy channels weren't compared, SiGe among them. The channel's gap, which the barrier for electrons subtracts, is unchecked, as are the density, the permittivity and the bonds.", "properties": {}}, "known_limit": "Where our DFT code holds a lanthanide's 4f shell in the core, it uses pslibrary's PAW files with an added f projector. That projector was set by agreement with VASP, so a repeat in VASP isn't wholly independent.", "caveats": ["The potential feels no long-range field, and it sets where the ions near the interface end up, and so the interface's dipole. Melting eight pairs again in r²SCAN moved their mean barriers by up to 0.7 eV, and the standard errors leave that out.", "A stack has a gap if r²SCAN gives it over 0.3 eV at its one k-point. The others are averaged in, and the mean is unsound if they are the majority.", "The learned potential treated Tm as Lu. DFT has Tm with its 4f shell in the core, so the edges leave out any 4f levels.", "By our own rule, a cell is partly crystallised if its cations' strongest Bragg peak is over half a perfect crystal's. Glassy ones have 0.15 to 0.4 of it, and some lie between.", "The hybrid's gaps of these glasses can miss those of real films by about 2 eV either way. Silica's is 9.9 eV against a measured 8.9 (Afanas'ev and Stesmans, 2000)."], "this_stack": {"electron_barrier_ev": 2.175, "hole_barrier_ev": 1.208, "r2scan_gap_at_one_k_point_ev": 0.275}, "mean_of_all_stacks": {"electron_barrier_ev": 2.014, "hole_barrier_ev": 1.37, "percent_with_a_gap": 50.0}, "partly_crystallised": false, "strongest_bragg_peak_of_the_cations": 0.264, "mean_atom_of_the_channel_faces": {"bonds_to_insulator_anions": 1.875, "bonds_to_insulator_cations": 0.062, "bonds_along_the_face": 0.0, "share_with_under_four_bonds": 0.125}, "largest_force_left_ev_angstrom": 0.449, "quench_ps": 13.8, "structure_from_learned_potential": {"lattice_angstrom": [[11.229, 0.0, 0.0], [0.0, 11.229, 0.0], [0.0, 0.0, 31.242]], "sites_fractional": [["Ge", 0.031, 0.0202, 0.4526], ["Ge", 0.2368, 0.2288, 0.4505], ["Ge", 0.0067, 0.5076, 0.4512], ["Ge", 0.2099, 0.7327, 0.4626], ["Ge", 0.5042, 0.9871, 0.4419], ["Ge", 0.7855, 0.3034, 0.4499], ["Ge", 0.5203, 0.5425, 0.444], ["Ge", 0.742, 0.7338, 0.4558], ["Ge", 0.3712, 0.1171, 0.4006], ["Ge", 0.3554, 0.6397, 0.4065], ["Ge", 0.874, 0.1296, 0.4097], ["Ge", 0.8772, 0.6288, 0.405], ["Si", 0.1323, 0.3808, 0.4062], ["Si", 0.1272, 0.8704, 0.4064], ["Si", 0.6338, 0.3917, 0.3998], ["Si", 0.6383, 0.8662, 0.4026], ["Si", 0.2442, 0.994, 0.3594], ["Si", 0.2521, 0.5, 0.3607], ["Si", 0.7533, 0.0016, 0.3617], ["Si", 0.7574, 0.5088, 0.358], ["Ge", 0.0035, 0.2522, 0.3623], ["Ge", 0.0012, 0.7543, 0.3605], ["Ge", 0.5033, 0.253, 0.3599], ["Ge", 0.4995, 0.7514, 0.3606], ["Ge", 0.1264, 0.1236, 0.3145], ["Ge", 0.3736, 0.3764, 0.3145], ["Ge", 0.1264, 0.6236, 0.3145], ["Ge", 0.3736, 0.8764, 0.3145], ["Ge", 0.6264, 0.1236, 0.3145], ["Ge", 0.8736, 0.3764, 0.3145], ["Ge", 0.6264, 0.6236, 0.3145], ["Ge", 0.8736, 0.8764, 0.3145], ["Ge", 0.0014, 0.9986, 0.2686], ["Ge", 0.2486, 0.2514, 0.2686], ["Ge", 0.0014, 0.4986, 0.2686], ["Ge", 0.2486, 0.7514, 0.2686], ["Ge", 0.5014, 0.9986, 0.2686], ["Ge", 0.7486, 0.2514, 0.2686], ["Ge", 0.5014, 0.4986, 0.2686], ["Ge", 0.7486, 0.7514, 0.2686], ["Ge", 0.3736, 0.1236, 0.2236], ["Ge", 0.3736, 0.6236, 0.2236], ["Ge", 0.8736, 0.1236, 0.2236], ["Ge", 0.8736, 0.6236, 0.2236], ["Si", 0.1264, 0.3764, 0.2236], ["Si", 0.1264, 0.8764, 0.2236], ["Si", 0.6264, 0.3764, 0.2236], ["Si", 0.6264, 0.8764, 0.2236], ["Si", 0.2486, 0.9986, 0.1797], ["Si", 0.2486, 0.4986, 0.1797], ["Si", 0.7486, 0.9986, 0.1797], ["Si", 0.7486, 0.4986, 0.1797], ["Ge", 0.0014, 0.2514, 0.1797], ["Ge", 0.0014, 0.7514, 0.1797], ["Ge", 0.5014, 0.2514, 0.1797], ["Ge", 0.5014, 0.7514, 0.1797], ["Ge", 0.1264, 0.1236, 0.1348], ["Ge", 0.3736, 0.3764, 0.1348], ["Ge", 0.1264, 0.6236, 0.1348], ["Ge", 0.3736, 0.8764, 0.1348], ["Ge", 0.6264, 0.1236, 0.1348], ["Ge", 0.8736, 0.3764, 0.1348], ["Ge", 0.6264, 0.6236, 0.1348], ["Ge", 0.8736, 0.8764, 0.1348], ["Ge", 0.0049, 0.9943, 0.0896], ["Ge", 0.258, 0.2431, 0.0893], ["Ge", 0.0018, 0.5006, 0.0884], ["Ge", 0.254, 0.7477, 0.0866], ["Ge", 0.507, 0.9976, 0.0828], ["Ge", 0.7455, 0.2526, 0.0896], ["Ge", 0.4975, 0.5058, 0.0898], ["Ge", 0.7463, 0.7584, 0.0866], ["Ge", 0.3797, 0.1274, 0.0369], ["Ge", 0.387, 0.6306, 0.0397], ["Ge", 0.8838, 0.134, 0.0492], ["Ge", 0.8697, 0.6245, 0.0443], ["Si", 0.1399, 0.3768, 0.0495], ["Si", 0.1281, 0.8705, 0.0428], ["Si", 0.6281, 0.3891, 0.0478], ["Si", 0.6442, 0.8889, 0.034], ["Si", 0.2207, 0.0173, 0.9989], ["Si", 0.2663, 0.4843, 0.003], ["Si", 0.8075, 0.012, 0.9927], ["Si", 0.7332, 0.5149, 0.9998], ["Ge", 0.0116, 0.261, 0.0052], ["Ge", 0.9849, 0.7563, 0.9971], ["Ge", 0.4979, 0.2944, 0.9972], ["Ge", 0.541, 0.7303, 0.9901], ["O", 0.8849, 0.4283, 0.7831], ["Al", 0.9312, 0.7431, 0.8191], ["O", 0.9603, 0.2468, 0.8891], ["O", 0.2355, 0.9819, 0.9491], ["Al", 0.6502, 0.1376, 0.5194], ["O", 0.9253, 0.9024, 0.8127], ["Al", 0.0835, 0.3509, 0.8855], ["N", 0.9387, 0.2711, 0.5642], ["N", 0.0846, 0.6918, 0.8168], ["Tm", 0.4769, 0.0204, 0.5963], ["O", 0.0142, 0.4903, 0.9014], ["Tm", 0.3706, 0.1679, 0.7619], ["O", 0.086, 0.8748, 0.751], ["O", 0.8749, 0.4822, 0.6341], ["O", 0.0635, 0.3254, 0.6386], ["N", 0.6496, 0.6393, 0.6033], ["Al", 0.4494, 0.8353, 0.5246], ["O", 0.589, 0.9052, 0.6419], ["O", 0.4281, 0.4916, 0.7033], ["Tm", 0.7699, 0.2723, 0.9233], ["N", 0.5605, 0.3013, 0.9434], ["Tm", 0.9798, 0.8011, 0.6369], ["O", 0.167, 0.546, 0.9743], ["Tm", 0.723, 0.7453, 0.723], ["O", 0.933, 0.6607, 0.585], ["Al", 0.2351, 0.6855, 0.8441], ["Al", 0.8401, 0.3601, 0.529], ["Tm", 0.9179, 0.9657, 0.7435], ["O", 0.1511, 0.8293, 0.6694], ["Tm", 0.2543, 0.8266, 0.6114], ["N", 0.8158, 0.692, 0.7832], ["O", 0.4242, 0.0859, 0.8996], ["Tm", 0.3676, 0.2569, 0.9121], ["Tm", 0.1958, 0.987, 0.7099], ["O", 0.5252, 0.1697, 0.5538], ["Al", 0.8639, 0.2799, 0.7578], ["O", 0.9107, 0.1449, 0.7812], ["O", 0.465, 0.0003, 0.7364], ["N", 0.1465, 0.1168, 0.4749], ["O", 0.7055, 0.276, 0.7605], ["N", 0.9174, 0.2971, 0.7031], ["Al", 0.3185, 0.4297, 0.8267], ["Tm", 0.6984, 0.8344, 0.8197], ["N", 0.7205, 0.216, 0.8607], ["O", 0.5572, 0.6868, 0.6964], ["O", 0.0312, 0.0664, 0.6992], ["N", 0.3343, 0.9863, 0.6501], ["O", 0.2346, 0.6344, 0.8965], ["Tm", 0.4513, 0.8533, 0.6888], ["N", 0.852, 0.853, 0.6866], ["O", 0.665, 0.1338, 0.6694], ["Tm", 0.2712, 0.3951, 0.7187], ["Tm", 0.9437, 0.4908, 0.7013], ["Al", 0.5498, 0.2381, 0.661], ["O", 0.4318, 0.4725, 0.5803], ["Tm", 0.0564, 0.1208, 0.9302], ["Tm", 0.6278, 0.1032, 0.743], ["O", 0.8394, 0.889, 0.5894], ["Tm", 0.4607, 0.6196, 0.7596], ["Tm", 0.1456, 0.707, 0.7252], ["Al", 0.573, 0.7802, 0.605], ["N", 0.6384, 0.6041, 0.9699], ["Tm", 0.4089, 0.8894, 0.7936], ["N", 0.7052, 0.2862, 0.5018], ["Tm", 0.9311, 0.0651, 0.5655], ["O", 0.4294, 0.684, 0.5347], ["O", 0.8814, 0.8841, 0.9835], ["N", 0.1681, 0.3878, 0.8389], ["O", 0.892, 0.1083, 0.6285], ["Al", 0.1104, 0.6032, 0.9263], ["O", 0.3282, 0.7705, 0.7371], ["O", 0.5587, 0.7725, 0.7762], ["O", 0.4719, 0.7787, 0.9428], ["N", 0.125, 0.5074, 0.7364], ["O", 0.185, 0.66, 0.5833], ["O", 0.6214, 0.3761, 0.6519], ["N", 0.2829, 0.8414, 0.8451], ["Tm", 0.5885, 0.0745, 0.8653], ["O", 0.4991, 0.245, 0.7147], ["O", 0.7234, 0.9464, 0.7606], ["O", 0.1838, 0.4113, 0.5672], ["O", 0.7654, 0.5415, 0.7179], ["O", 0.254, 0.0262, 0.78], ["O", 0.4253, 0.7396, 0.6273], ["O", 0.7626, 0.0454, 0.5373], ["Tm", 0.5036, 0.5567, 0.6415], ["O", 0.811, 0.4403, 0.9643], ["Al", 0.7656, 0.5406, 0.7769], ["O", 0.7659, 0.4782, 0.5548], ["O", 0.8392, 0.7302, 0.8687], ["O", 0.0869, 0.9014, 0.5806], ["Tm", 0.844, 0.5737, 0.9107], ["O", 0.3328, 0.5859, 0.8136], ["O", 0.0398, 0.6312, 0.6666], ["O", 0.1803, 0.2611, 0.919], ["N", 0.5816, 0.1004, 0.4691], ["N", 0.6077, 0.4996, 0.784], ["O", 0.3658, 0.3997, 0.9759], ["N", 0.9884, 0.7105, 0.9414], ["Al", 0.0964, 0.2835, 0.5835], ["Tm", 0.3688, 0.2925, 0.5651], ["Tm", 0.1957, 0.0225, 0.5359], ["N", 0.8118, 0.7882, 0.504], ["O", 0.352, 0.3524, 0.7781], ["Tm", 0.3725, 0.897, 0.9031], ["N", 0.2271, 0.2074, 0.6957], ["O", 0.3337, 0.2606, 0.4963], ["O", 0.523, 0.1543, 0.8049], ["O", 0.1121, 0.1171, 0.9984], ["Tm", 0.8756, 0.1071, 0.8461], ["N", 0.5804, 0.8777, 0.557], ["Tm", 0.7657, 0.9797, 0.6461], ["Al", 0.2847, 0.1439, 0.6429], ["O", 0.3454, 0.9233, 0.5574], ["O", 0.4358, 0.3868, 0.8658], ["N", 0.0934, 0.6173, 0.4853], ["Tm", 0.0626, 0.5302, 0.6092], ["Tm", 0.8424, 0.2905, 0.6351], ["Tm", 0.5851, 0.5564, 0.5383], ["N", 0.6308, 0.6266, 0.473], ["Tm", 0.2835, 0.5655, 0.538], ["Tm", 0.5103, 0.2777, 0.4678], ["Tm", 0.9917, 0.7664, 0.5292], ["Tm", 0.5401, 0.4886, 0.9193], ["Tm", 0.6111, 0.4092, 0.7219], ["O", 0.4645, 0.4608, 0.4915], ["O", 0.0133, 0.9587, 0.507], ["O", 0.7524, 0.9659, 0.8679], ["Tm", 0.0611, 0.5008, 0.8008], ["O", 0.5266, 0.9029, 0.848], ["O", 0.417, 0.8889, 0.4738], ["N", 0.8271, 0.0857, 0.9463], ["Tm", 0.1247, 0.9194, 0.8182], ["N", 0.9011, 0.4014, 0.4752], ["O", 0.6935, 0.4671, 0.8845], ["O", 0.426, 0.2113, 0.6282], ["Al", 0.7977, 0.5762, 0.5972], ["Tm", 0.6113, 0.3391, 0.8254], ["Al", 0.0568, 0.2191, 0.6861], ["O", 0.024, 0.9934, 0.8812], ["Tm", 0.8869, 0.8827, 0.9092], ["Al", 0.7387, 0.8864, 0.5428], ["N", 0.2129, 0.1639, 0.5864]]}, "structure_after_r2scan": {"lattice_angstrom": [[11.229, 0.0, 0.0], [0.0, 11.229, 0.0], [0.0, 0.0, 31.242]], "sites_fractional": [["Ge", 0.0226, 0.0156, 0.4513], ["Ge", 0.2272, 0.2265, 0.4495], ["Ge", 0.0013, 0.5045, 0.4522], ["Ge", 0.2043, 0.7323, 0.4636], ["Ge", 0.5059, 0.9853, 0.4419], ["Ge", 0.7779, 0.2999, 0.4505], ["Ge", 0.5178, 0.5358, 0.4429], ["Ge", 0.735, 0.7324, 0.457], ["Ge", 0.37, 0.117, 0.4003], ["Ge", 0.351, 0.637, 0.4074], ["Ge", 0.8675, 0.1275, 0.4097], ["Ge", 0.8724, 0.6285, 0.4047], ["Si", 0.1263, 0.3797, 0.4048], ["Si", 0.1227, 0.8682, 0.4059], ["Si", 0.63, 0.3866, 0.4002], ["Si", 0.6351, 0.8632, 0.4009], ["Si", 0.2419, 0.992, 0.3597], ["Si", 0.2502, 0.4991, 0.3606], ["Si", 0.7512, 0.9997, 0.3611], ["Si", 0.7537, 0.5054, 0.3585], ["Ge", 0.9997, 0.2486, 0.3623], ["Ge", 0.9993, 0.752, 0.3599], ["Ge", 0.502, 0.2514, 0.3596], ["Ge", 0.4958, 0.7473, 0.3606], ["Ge", 0.1264, 0.1236, 0.3145], ["Ge", 0.3736, 0.3764, 0.3145], ["Ge", 0.1264, 0.6236, 0.3145], ["Ge", 0.3736, 0.8764, 0.3145], ["Ge", 0.6264, 0.1236, 0.3145], ["Ge", 0.8736, 0.3764, 0.3145], ["Ge", 0.6264, 0.6236, 0.3145], ["Ge", 0.8736, 0.8764, 0.3145], ["Ge", 0.0014, 0.9986, 0.2686], ["Ge", 0.2486, 0.2514, 0.2686], ["Ge", 0.0014, 0.4986, 0.2686], ["Ge", 0.2486, 0.7514, 0.2686], ["Ge", 0.5014, 0.9986, 0.2686], ["Ge", 0.7486, 0.2514, 0.2686], ["Ge", 0.5014, 0.4986, 0.2686], ["Ge", 0.7486, 0.7514, 0.2686], ["Ge", 0.3736, 0.1236, 0.2236], ["Ge", 0.3736, 0.6236, 0.2236], ["Ge", 0.8736, 0.1236, 0.2236], ["Ge", 0.8736, 0.6236, 0.2236], ["Si", 0.1264, 0.3764, 0.2236], ["Si", 0.1264, 0.8764, 0.2236], ["Si", 0.6264, 0.3764, 0.2236], ["Si", 0.6264, 0.8764, 0.2236], ["Si", 0.2486, 0.9986, 0.1797], ["Si", 0.2486, 0.4986, 0.1797], ["Si", 0.7486, 0.9986, 0.1797], ["Si", 0.7486, 0.4986, 0.1797], ["Ge", 0.0014, 0.2514, 0.1797], ["Ge", 0.0014, 0.7514, 0.1797], ["Ge", 0.5014, 0.2514, 0.1797], ["Ge", 0.5014, 0.7514, 0.1797], ["Ge", 0.1264, 0.1236, 0.1348], ["Ge", 0.3736, 0.3764, 0.1348], ["Ge", 0.1264, 0.6236, 0.1348], ["Ge", 0.3736, 0.8764, 0.1348], ["Ge", 0.6264, 0.1236, 0.1348], ["Ge", 0.8736, 0.3764, 0.1348], ["Ge", 0.6264, 0.6236, 0.1348], ["Ge", 0.8736, 0.8764, 0.1348], ["Ge", 0.0071, 0.9924, 0.0902], ["Ge", 0.2581, 0.2396, 0.0891], ["Ge", 0.9987, 0.5023, 0.0891], ["Ge", 0.2528, 0.7482, 0.0869], ["Ge", 0.5053, 0.9968, 0.0829], ["Ge", 0.7423, 0.2552, 0.0907], ["Ge", 0.4964, 0.5049, 0.0899], ["Ge", 0.7465, 0.7576, 0.0867], ["Ge", 0.3748, 0.1236, 0.0353], ["Ge", 0.3854, 0.6303, 0.0398], ["Ge", 0.8661, 0.1209, 0.0505], ["Ge", 0.8651, 0.6207, 0.0436], ["Si", 0.1439, 0.386, 0.0507], ["Si", 0.1222, 0.8656, 0.042], ["Si", 0.6225, 0.3848, 0.0472], ["Si", 0.6396, 0.8846, 0.0336], ["Si", 0.2137, 0.0135, 0.9994], ["Si", 0.2664, 0.4881, 0.0018], ["Si", 0.7989, 0.0046, 0.992], ["Si", 0.7278, 0.5085, 0.9999], ["Ge", 0.0208, 0.2417, 0.0213], ["Ge", 0.9777, 0.7525, 0.996], ["Ge", 0.4917, 0.2894, 0.9966], ["Ge", 0.5387, 0.7247, 0.9897], ["O", 0.8689, 0.4169, 0.7828], ["Al", 0.9154, 0.7299, 0.8195], ["O", 0.9477, 0.2392, 0.89], ["O", 0.2199, 0.9774, 0.9496], ["Al", 0.6487, 0.1321, 0.5189], ["O", 0.9065, 0.8897, 0.815], ["Al", 0.072, 0.3417, 0.8882], ["N", 0.9276, 0.2688, 0.5659], ["N", 0.0681, 0.6792, 0.8194], ["Tm", 0.4665, 0.0168, 0.5964], ["O", 0.005, 0.4821, 0.9026], ["Tm", 0.3514, 0.1585, 0.7606], ["O", 0.069, 0.863, 0.7521], ["O", 0.8575, 0.4717, 0.6343], ["O", 0.059, 0.3266, 0.6414], ["N", 0.6359, 0.633, 0.6035], ["Al", 0.4399, 0.8301, 0.5242], ["O", 0.5748, 0.8974, 0.6416], ["O", 0.4096, 0.4824, 0.7024], ["Tm", 0.753, 0.2705, 0.9219], ["N", 0.5472, 0.2916, 0.9424], ["Tm", 0.9664, 0.79, 0.6387], ["O", 0.1606, 0.5454, 0.9751], ["Tm", 0.7047, 0.7348, 0.7235], ["O", 0.9171, 0.653, 0.5858], ["Al", 0.2198, 0.6757, 0.8447], ["Al", 0.8322, 0.3573, 0.5301], ["Tm", 0.9012, 0.9538, 0.7449], ["O", 0.1391, 0.82, 0.6692], ["Tm", 0.2409, 0.8214, 0.6105], ["N", 0.8008, 0.6815, 0.7834], ["O", 0.4037, 0.0793, 0.8996], ["Tm", 0.3479, 0.2514, 0.9123], ["Tm", 0.1797, 0.9764, 0.7105], ["O", 0.5086, 0.1722, 0.5461], ["Al", 0.8449, 0.2695, 0.7574], ["O", 0.8884, 0.1341, 0.7807], ["O", 0.4473, 0.9919, 0.7355], ["N", 0.1378, 0.1129, 0.4722], ["O", 0.6866, 0.2667, 0.7597], ["N", 0.8984, 0.2854, 0.7025], ["Al", 0.3054, 0.4177, 0.8265], ["Tm", 0.6833, 0.8241, 0.8208], ["N", 0.7046, 0.2068, 0.8602], ["O", 0.5381, 0.6765, 0.6965], ["O", 0.0133, 0.0561, 0.7015], ["N", 0.3235, 0.9784, 0.6481], ["O", 0.2259, 0.6269, 0.8974], ["Tm", 0.4352, 0.8449, 0.6886], ["N", 0.8359, 0.8436, 0.687], ["O", 0.65, 0.1316, 0.663], ["Tm", 0.2524, 0.3852, 0.7169], ["Tm", 0.9281, 0.4805, 0.702], ["Al", 0.5308, 0.2327, 0.6601], ["O", 0.4163, 0.4687, 0.5788], ["Tm", 0.039, 0.1092, 0.9305], ["Tm", 0.6102, 0.0927, 0.7438], ["O", 0.833, 0.8813, 0.5898], ["Tm", 0.4422, 0.6103, 0.7601], ["Tm", 0.1309, 0.6971, 0.7262], ["Al", 0.5593, 0.7734, 0.6049], ["N", 0.6353, 0.5979, 0.9693], ["Tm", 0.3948, 0.8824, 0.794], ["N", 0.7016, 0.2811, 0.5026], ["Tm", 0.9265, 0.0611, 0.5676], ["O", 0.4159, 0.6782, 0.5319], ["O", 0.8757, 0.8801, 0.9817], ["N", 0.1595, 0.3675, 0.8414], ["O", 0.8834, 0.1037, 0.6301], ["Al", 0.1005, 0.5965, 0.9266], ["O", 0.3127, 0.7631, 0.7378], ["O", 0.5427, 0.7629, 0.777], ["O", 0.4644, 0.774, 0.9436], ["N", 0.109, 0.4973, 0.7382], ["O", 0.1631, 0.6566, 0.5817], ["O", 0.6045, 0.3695, 0.6509], ["N", 0.2676, 0.8314, 0.8449], ["Tm", 0.5712, 0.0652, 0.8665], ["O", 0.4835, 0.2337, 0.7136], ["O", 0.7061, 0.9356, 0.7613], ["O", 0.1722, 0.405, 0.5682], ["O", 0.7482, 0.5311, 0.7182], ["O", 0.2377, 0.0163, 0.7803], ["O", 0.4109, 0.7315, 0.6256], ["O", 0.7504, 0.0418, 0.5433], ["Tm", 0.488, 0.5506, 0.6416], ["O", 0.8064, 0.4308, 0.9657], ["Al", 0.7498, 0.5305, 0.7772], ["O", 0.7535, 0.476, 0.5537], ["O", 0.8211, 0.7183, 0.8692], ["O", 0.077, 0.8976, 0.5788], ["Tm", 0.8337, 0.5653, 0.9119], ["O", 0.3129, 0.5739, 0.8139], ["O", 0.0273, 0.6205, 0.6674], ["O", 0.1606, 0.2577, 0.9255], ["N", 0.5946, 0.0943, 0.4662], ["N", 0.5916, 0.4921, 0.7846], ["O", 0.3607, 0.4006, 0.9747], ["N", 0.9789, 0.7038, 0.9407], ["Al", 0.0827, 0.2794, 0.5863], ["Tm", 0.348, 0.2906, 0.5659], ["Tm", 0.1856, 0.0165, 0.5344], ["N", 0.8052, 0.7887, 0.5041], ["O", 0.3393, 0.3454, 0.777], ["Tm", 0.3591, 0.8869, 0.9028], ["N", 0.2107, 0.1924, 0.6956], ["O", 0.3148, 0.2609, 0.4969], ["O", 0.5071, 0.1406, 0.8041], ["O", 0.1026, 0.1159, 0.9988], ["Tm", 0.8602, 0.0994, 0.8464], ["N", 0.5707, 0.8694, 0.5567], ["Tm", 0.7533, 0.9717, 0.6452], ["Al", 0.2683, 0.1333, 0.6424], ["O", 0.3359, 0.9189, 0.5563], ["O", 0.4234, 0.3782, 0.8655], ["N", 0.0882, 0.6131, 0.4856], ["Tm", 0.0448, 0.5204, 0.61], ["Tm", 0.8122, 0.2803, 0.6371], ["Tm", 0.5719, 0.5513, 0.5381], ["N", 0.6242, 0.624, 0.472], ["Tm", 0.2666, 0.5618, 0.5384], ["Tm", 0.498, 0.2655, 0.4752], ["Tm", 0.9857, 0.7621, 0.5321], ["Tm", 0.5281, 0.4807, 0.9186], ["Tm", 0.5936, 0.4023, 0.7218], ["O", 0.4621, 0.4523, 0.4892], ["O", 0.0049, 0.9554, 0.5054], ["O", 0.7367, 0.9577, 0.8699], ["Tm", 0.0468, 0.4856, 0.803], ["O", 0.5091, 0.8916, 0.8503], ["O", 0.4168, 0.8893, 0.4733], ["N", 0.8267, 0.0877, 0.9483], ["Tm", 0.1094, 0.9105, 0.8192], ["N", 0.894, 0.3995, 0.4752], ["O", 0.6859, 0.4542, 0.8872], ["O", 0.4105, 0.2038, 0.6258], ["Al", 0.7831, 0.5682, 0.5977], ["Tm", 0.5914, 0.3265, 0.8238], ["Al", 0.0383, 0.2069, 0.6855], ["O", 0.013, 0.9862, 0.881], ["Tm", 0.8769, 0.8707, 0.907], ["Al", 0.7299, 0.8809, 0.5444], ["N", 0.1937, 0.1561, 0.5864]]}, "definitions": "The barrier for holes is the channel's valence edge less the insulator's, and that for electrons is the insulator's conduction edge less the channel's. By our own rule, the glass's valence edge passes over one filled level for every 20 anions, which in oxides usually puts it 0.2 to 0.7 eV under the highest, and with nitrogen can put it further. Its conduction edge passes over up to as many empty levels that are spread over fewer than ten atoms.", "run_times": ["r²SCAN and HSE06 on the channel's crystal in our DFT code (8 atoms): 227 s on 16 vCPUs (AMD EPYC).", "melt, quench and vibrations of the glass with PET-MAD, 6 runs (106 atoms): 1,789 to 2,173 s each on 4 vCPUs (AMD EPYC).", "r²SCAN relaxation of the glass in our DFT code, 6 runs (106 atoms): 152 to 330 s each on 16 vCPUs (AMD EPYC, Intel Xeon).", "levels of the glass in our DFT code, once with HSE06 and twice with dielectric-dependent PBE0, 6 runs (106 atoms): 190 to 588 s each on 16 vCPUs (AMD EPYC, Intel Xeon).", "melt and quench of the insulator on the channel with PET-MAD, 10 runs (231 atoms): 570 to 1,096 s each on 16 vCPUs (AMD EPYC, Intel Xeon).", "r²SCAN relaxation of the stack in our DFT code, 10 runs (231 atoms): 243 to 454 s each on 16 vCPUs (AMD EPYC)."]}